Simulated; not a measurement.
{"material": "amorphous Sn₆₅Ga₃₅ oxide", "nominal_atomic_percent": {"Ga": 12.39, "O": 64.6, "Sn": 23.01}, "how_its_cells_were_made": "The learned potential PET-MAD-S 1.6 cooled 6 melts of about 98 atoms (starting temperature 3300 to 3900 K) at 74 to 86 K/ps, with its pressure corrected to DFT's, to 45% of their starting temperature, and then to 300 K in a few ps. VASP, in r²SCAN+rVV10 without spin, then relaxed each glass's atoms and volume at 0 K. Springs kept the hot anions from pairing. So fast a quench leaves more disorder than a real glass has, and the composition may really crystallise or unmix.", "cell": "Number 2 of 6. One cell's values scatter about the glass's.", "atoms_in_the_cell": {"Ga": 12, "O": 64, "Sn": 23}, "structure": {"method": "A learned potential's quench, last relaxed in r²SCAN+rVV10 by our DFT code.", "cubic_cell_side_angstrom": 10.75, "positions_angstrom": {"Ga": [[6.82, 10.06, 5.39], [7.59, 7.27, 2.78], [4.49, 6.8, 2.06], [1.17, 3.82, 3.03], [9.05, 9.47, 0.42], [2.45, 1.47, 7.83], [2.6, 4.98, 0.66], [10.21, 5.82, 4.19], [6.09, 9.54, 1.24], [3.07, 9.29, 6.72], [0.42, 6.91, 7.7], [3.98, 7.53, 9.67]], "O": [[7.53, 2.79, 7.8], [8.1, 9.01, 2.14], [1.38, 8.61, 7.38], [7.29, 9.56, 10.58], [1.41, 10.18, 0.71], [6.71, 0.47, 8.52], [5.04, 3.76, 8.39], [10.54, 0.62, 4.15], [3.85, 2.51, 6.59], [2.97, 1.38, 0.48], [5.64, 5.1, 2.55], [2.78, 3.84, 2.1], [1.24, 6.21, 1.3], [4.76, 9.53, 10.53], [4.02, 0.94, 8.63], [6.34, 1.1, 5.88], [7.25, 4.7, 10.07], [9.44, 5.84, 5.85], [7.28, 5.77, 7.25], [10.44, 5.8, 8.89], [7.13, 6.65, 4.56], [2.8, 8.37, 5.14], [0.48, 9.22, 2.91], [0.5, 2.33, 1.94], [5.29, 3.01, 0.68], [5.95, 7.84, 1.97], [10.02, 4.24, 0.25], [8.92, 2.78, 5.05], [5.1, 10.73, 2.26], [4.81, 2.33, 3.77], [7.94, 5.88, 1.54], [2.13, 4.53, 9.74], [1.46, 2.87, 4.62], [9.67, 0.64, 7.12], [8.56, 9.05, 5.12], [5.69, 8.96, 4.49], [3.21, 8.37, 2.24], [10.12, 3.44, 7.21], [9.55, 7.12, 3.12], [4.12, 6.14, 8.42], [6.89, 8.88, 7.04], [2.75, 0.6, 3.24], [10.34, 2.11, 9.69], [2.39, 8.32, 10.15], [1.78, 5.89, 6.95], [1.56, 0.13, 8.79], [5.95, 7.42, 9.53], [1.29, 5.63, 4.11], [4.17, 8.94, 8.13], [7.82, 2.92, 2.39], [1.72, 3.14, 7.82], [4.08, 5.11, 5.92], [6.67, 3.86, 5.28], [9.69, 8.07, 7.48], [3.99, 6.18, 0.43], [7.88, 1.9, 10.67], [10.19, 4.53, 2.86], [1.57, 0.89, 6.25], [9.47, 10.24, 9.47], [10.18, 7.94, 0.46], [9.65, 0.25, 1.54], [7.64, 0.31, 3.87], [4.12, 6.52, 3.84], [3.83, 10.61, 5.56]], "Sn": [[7.08, 2.16, 4.2], [9.48, 2.33, 0.97], [4.0, 9.54, 3.72], [10.7, 9.88, 7.97], [3.13, 1.68, 4.95], [6.04, 5.52, 8.84], [8.37, 4.13, 6.53], [4.22, 1.91, 1.85], [5.58, 5.34, 4.53], [8.13, 7.45, 6.28], [6.12, 9.33, 8.88], [0.92, 0.43, 2.36], [5.59, 1.93, 7.63], [0.24, 3.93, 9.12], [9.3, 9.89, 3.48], [2.67, 6.41, 5.21], [3.21, 4.48, 7.79], [9.92, 5.98, 1.26], [3.0, 10.45, 10.16], [1.37, 8.24, 1.23], [10.63, 1.92, 5.75], [6.78, 4.18, 1.16], [8.58, 1.34, 8.88]]}}, "density": {"method": "The volume that VASP's r²SCAN+rVV10 gave after the learned potential's quench.", "known_error": "It was 4% from the measured density (root mean square) in 45 oxide glasses and dense films.", "g_per_cm3": 6.14}, "thermal_conductivity": {"method": "Calculated by the harmonic theory of Allen and Feldman, in r²SCAN+rVV10 without spin, by our plane-wave PAW DFT code. That relaxed the cell's atoms again at its volume, to 0.003 eV/Å, and found its force constants by perturbation theory, at 500 eV and Γ. They were interpolated to 4×4×4 wavevectors, with the long-ranged forces of the Born charges. A mode's diffusivity sums its couplings to the others by the heat flux, and we gave that sum's delta function a Gaussian's standard deviation of 1.1 meV, which is four spacings of the lower half of the modes. The modes have Bose–Einstein statistics, and the structure is frozen at every temperature. Anharmonicity, the long free paths of sound waves, any electrons' heat and a film's interfaces are left out.", "known_error": "It usually reads low, and it failed its check on films. For about 55 bulk oxide glasses at room temperature, it gave a median 0.8 of the measured value, and 0.65 to 1.1 for eight in ten. About a quarter of those were measured as diffusivities, which we multiplied by our own heat capacities. For 19 oxide and nitride films the median was 0.8 too, but that range was 0.5 to 1.6, and it predicted the changes between one laboratory's films no better than assuming none. In–Zn and In–Ga–Zn oxides read 0.45 to 0.75, and no oxide of Hf or Zr could be checked. Other temperatures are nearly unchecked, and the cold values can be much lower still, as Si₃N₄'s was at 100 K.", "at_300_k_w_per_m_k": 0.818, "along_x_y_and_z_at_300_k_w_per_m_k": [0.823, 0.839, 0.792], "by_temperature_w_per_m_k": {"100 K": 0.442, "150 K": 0.593, "200 K": 0.695, "250 K": 0.767, "300 K": 0.818, "400 K": 0.881, "500 K": 0.915, "600 K": 0.936}}, "dielectric_response": {"method": "Perturbation theory in r²SCAN+rVV10 by our DFT code, on a shifted 2×2×2 mesh, with the ions' part from the harmonic modes at Γ. One soft mode can dominate that part in a cell.", "known_error": "These weren't themselves checked against measurements. In 356 oxide cells both constants were a median 2% above those of a method in VASP, whose static constant erred by about 25% against measured oxides. That one was 1.6 to 1.8 times too high for five of nine films with much La or Zr, and only 0.4 to 0.6 of the four highest measured constants, those of Nb₂O₅, SrTa₂O₆, LaLuO₃ and a bismuth borate.", "electronic_dielectric_constant": 4.11, "static_dielectric_constant": 12.9, "mean_born_charges_e": {"Ga": 3.02, "O": -2.05, "Sn": 4.12}}, "run_times": ["r²SCAN+rVV10 relaxation, perturbation theory with a field and Allen–Feldman sums in our DFT code (99 atoms): 733 s on 16 vCPUs (AMD EPYC)."]}